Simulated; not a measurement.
{"fragment": "SiH2Cl", "formula": "SiH2Cl", "covered_by": "Si*, 3 in the cell, or 2.6 a nm²", "face": "NiSi(111)", "about": "Part of a network of reactions for the thermal atomic layer deposition of NiSi on itself. The slab was cut from the crystal at rev-vdW-DF2's lattice (a = 5.156, b = 3.364, c = 5.600 Å), and is 8.2 Å thick, with its lowest 57% of atoms held and Ni and Si outermost. In rev-vdW-DF2 it had the lowest surface energy, by only 1 to 3%, of 39 endings of 9 low-index faces that aren't polar, each in its smallest cell, at chemical potentials midway between those of the film's equilibria with its two neighbouring solids. In rev-vdW-DF2's tests of this slab with Cl, CO and an adatom, a finer k-mesh than the energies' moved an energy of adsorption by up to 0.01 eV (0.8%), a wider cell (where the site was the same) by 0.009 eV (0.7%), and more held layers by 0.03 eV (2.3%), where the percentages are of those energies' mean size.", "method": "Plane-wave PAW DFT in our DFT code. rev-vdW-DF2 made the structures and vibrations, from starts that learned potentials proposed, and r²SCAN+rVV10, optB88-vdW and RPBE are single points on those structures. optB88-vdW is close kin to rev-vdW-DF2, so their agreement shows little. RPBE has no dispersion, so it binds large fragments too weakly, to the slab and to each other. A star marks what is adsorbed. Energies are electronic, with no zero-point energy unless they say so. PET-MAD ran with D3 dispersion. The slab is Ni42Si48, with its lowest 51 atoms held, in a cell of 1.16 nm² by 25 Å, with a dipole correction. Its k-mesh is 2×2 shifted for structures and 3×3 shifted for energies, which are extrapolated from a Gaussian smearing of 0.2 eV. Each energy had a search for lower electronic states. rev-vdW-DF2's also tested for a magnet, and the other methods have spin only where it found one. In a bond or a structure the slab's atoms are marked (s) and the layer's (l), and z is from the slab's highest atom under the layer alone. Atoms count as bonded within 1.22 times the sum of their covalent radii plus 0.1 Å, and hollows of different stacking aren't told apart. Wavenumbers are with the slab held still, so by the reduced mass the stretch of a bond to one of its atoms is too low, by up to about half where that atom is much the lighter. The layer is held still too, so the stretch of a heavy atom's bond to one of its light atoms can be several times too low. The layer serves as the surface. Its atoms stay near their places in the lowest arrangement found in which all touch the slab, and none of the slab's moves by over about 1.8 Å. Each energy is taken against that layer alone. Whatever the equation names is added to the whole layer. Whether such a layer would form, or last at a process's temperature, isn't tested here.", "the_layer_alone_in_rev-vdW-DF2": {"copies_by_their_bonds": {"Si to 2 Ni and 3 Si": 3}}, "known_errors": ["Against 9 binding energies of H, O and small molecules on Ru, Rh and Ir, derived from measurements, the mean absolute error was 0.33 eV (29% of the mean size) in rev-vdW-DF2, 0.49 (43%) in r²SCAN+rVV10, 0.33 (29%) in optB88-vdW and 0.29 (25%) in RPBE. In rev-vdW-DF2, all of them were too strong. RPBE's error is mostly that of NH₃ and two alkanes, which it binds too weakly or not at all. In rev-vdW-DF2, 7 differences between them of over 0.2 eV (0.61 on average) were 25% off, and 100% had the right sign. So rev-vdW-DF2 missed our pass mark (0.2 eV and 25%, with differences under 50% off and 85% right in sign). Trends between faces are barely tested. No measured case had a halogen, a precursor or a large ligand, or was on Mo or a compound.", "That check is of clean faces. Among spectators only two values were checked, water's binding among O on Ru and CO's barrier to burning among O on Rh (with 0.44 of a layer, against the measured 0.5), and the mean absolute error was 0.18 eV (20% of the mean size) in rev-vdW-DF2, 0.33 (37%) in r²SCAN+rVV10, 0.18 (21%) in optB88-vdW and 0.27 (30%) in RPBE. These are too few for a pass.", "A lower arrangement may exist. A fragment that is no step's reactant has seldom had such a start.", "Of 161 random states and tops on covered faces, a search twice as long from another seed found one lower by over 0.1 eV for 29 (18%), by 1.12 eV at most, and only a higher one for 25. It found one for 1 of the 2 that had none.", "In 14 random cases with no spin in the narrower cells, VASP's r²SCAN+rVV10 gave the saddles' heights over their two ends within 0.008 eV of this program's on average (1.0% of their mean size), and 0.04 eV at worst."], "search": "The learned potential PET-MAD relaxed 40 starts, and then 16 changes to the lowest. Another learned potential relaxed the lowest again, with more starts. DFT relaxed 5 of the proposed structures.", "reaction": "SiH4(g) + HCl(g) → SiH2Cl* + 1.5 H2(g)", "its_energy_eV": {"covered": {"rev-vdW-DF2": -1.47, "r²SCAN+rVV10": -1.56, "optB88-vdW": -1.53, "RPBE": -0.94, "range": "0.62 eV, 45% of their mean size (0.09 eV without RPBE)", "signs": "agree"}, "clean": {"rev-vdW-DF2": -1.77, "r²SCAN+rVV10": -1.88, "optB88-vdW": -1.83, "RPBE": -1.18}}, "rise_from_the_clean_face_eV": {"rev-vdW-DF2": 0.3, "r²SCAN+rVV10": 0.32, "optB88-vdW": 0.3, "RPBE": 0.25, "range": "0.07 eV, 24% of their mean size (0.02 eV without RPBE)", "signs": "agree"}, "in_rev-vdW-DF2": {"bonded": "Si to 1 Si", "bonded_on_the_clean_face": "Si to 1 Si", "bonds_to_the_slab_Å": {"Si1–Si(l)": [2.35]}, "own_bonds_Å": {"Si1–H2": 1.49, "Si1–H3": 1.49, "Si1–Cl4": 2.08}, "bader_charge_e": 0.01, "bader_charges_e": {"Si1": 2.03, "H2": -0.63, "H3": -0.63, "Cl4": -0.76}, "work_function_eV": {"the_layer_alone": 4.85, "with_it": 4.86}, "wavenumbers_cm-1": "23 43 71 109 281 423 500 664 763 884 2141 2162", "structure_Å": "Si1 0.00 0.00 2.69; H2 -0.27 -1.05 3.72; H3 1.40 0.51 2.82; Cl4 -1.28 1.59 3.08; Si(l) -0.25 -0.93 0.55"}, "run_times": ["a search for a fragment's layers with the learned potential PET-MAD (111 atoms): 1,681 s on 16 vCPUs (AMD EPYC).", "anneals by molecular dynamics, and relaxations with a learned potential, and not DFT (93 atoms): 109 s on one shared H100.", "relaxations with a learned potential, and not DFT, 2 runs (93 to 97 atoms): 1 to 12 s each on one shared H100.", "rev-vdW-DF2 relaxation of a slab in our DFT code, 7 runs (93 to 97 atoms): 56 to 204 s each on 16 vCPUs (AMD EPYC, Intel Xeon).", "rev-vdW-DF2 single point on a slab in our DFT code, with a search for lower electronic states, 3 runs (93 to 97 atoms): 19 to 269 s each on 16 vCPUs (AMD EPYC).", "a search for a fragment's poses with the learned potential PET-MAD (97 atoms): 165 s on 16 vCPUs (Intel Xeon).", "r²SCAN+rVV10 single point on a slab in our DFT code, with a search for lower electronic states, 2 runs (93 to 97 atoms): 116 to 420 s each on 16 vCPUs (AMD EPYC, Intel Xeon).", "optB88-vdW single point on a slab in our DFT code, with a search for lower electronic states, 2 runs (93 to 97 atoms): 39 to 152 s each on 16 vCPUs (AMD EPYC, Intel Xeon).", "RPBE single point on a slab in our DFT code, with a search for lower electronic states, 2 runs (93 to 97 atoms): 47 to 125 s each on 16 vCPUs (AMD EPYC, Intel Xeon).", "rev-vdW-DF2 force constants of an adsorbate by finite differences in our DFT code (97 atoms): 255 s on 16 vCPUs (AMD EPYC)."]}